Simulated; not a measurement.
{"formula": "Sc2Pd9Cu", "space_group": "P4/mmm", "property": "electric field gradients and quadrupole couplings", "method": {"name": "r²SCAN", "program": "our DFT code", "known_error": "In our tests on 74 crystals, 83 quadrupole couplings of various elements lay typically 10% from the measured ones, and within 25% four times in five, though small ones can be far off."}, "notes": ["The gradients are for atoms at rest. Vzz is the tensor's principal value of largest size. A coupling is the size of eQVzz/h, for the isotope's tabulated quadrupole moment Q (Stone, IAEA, INDC(NDS)-0833, 2021). A site's number counts its element's sites in the structure's order."], "caution": "Some of these results are doubtful; see the notes after them.", "values": {"sites": {"Sc": {"Vzz_1e21_V_per_m2": -0.28, "asymmetry": 0.0, "isotope": "45Sc", "quadrupole_coupling_size_MHz": 1.49, "highest_NQR_line_MHz": 0.319}, "Pd1": {"Vzz_1e21_V_per_m2": null}, "Pd2": {"Vzz_1e21_V_per_m2": -8.04, "asymmetry": 0.4, "isotope": "105Pd", "quadrupole_coupling_size_MHz": 128, "highest_NQR_line_MHz": 37.4}, "Pd3": {"Vzz_1e21_V_per_m2": -9.29, "asymmetry": 0.0, "isotope": "105Pd", "quadrupole_coupling_size_MHz": 148, "highest_NQR_line_MHz": 44.5}, "Pd4": {"Vzz_1e21_V_per_m2": -3.98, "asymmetry": 0.02, "isotope": "105Pd", "quadrupole_coupling_size_MHz": 63.4, "highest_NQR_line_MHz": 19.0}, "Cu": {"Vzz_1e21_V_per_m2": -0.46, "asymmetry": 0.0, "Vzz_axis": "along c", "isotope": "63Cu", "quadrupole_coupling_size_MHz": 2.45, "highest_NQR_line_MHz": 1.23}}}, "structure": {"cell": {"a": 3.936, "c": 11.776}, "sites": [["Sc", "2g", 0, 0, 0.3279], ["Pd", "1c", 0.5, 0.5, 0], ["Pd", "2e", 0, 0.5, 0.5], ["Pd", "2h", 0.5, 0.5, 0.3309], ["Pd", "4i", 0, 0.5, 0.1604], ["Cu", "1a", 0, 0, 0]], "relaxed_in": "r²SCAN", "starting_structure": "a calculated one from the Alexandria database"}, "ground_state": {"method": "r²SCAN", "program": "our DFT code", "energy_above_hull_meV_per_atom": 26, "magnetic_order": "none"}, "notes_on_the_results": {"notes": ["In 10²¹ V/m², Vzz comes out as +0.37 (asymmetry 0.00) at Pd1. That isn't given as a value, since it changes much with the k-points.", "At Cu, a coarser mesh of k-points changes the gradient by 7%.", "By Löwdin's projections, Cu's d orbitals hold 9.76 electrons, and dxy + dx²−y² − (dxz + dyz)/2 − dz² is −0.01, with z along the axis of Vzz. These counts move charge from anions to cations, so they compare only between sites with like neighbours, and to about 0.03 electron. A positive imbalance makes Vzz more positive, but uneven p orbitals, which aren't counted, often outweigh it.", "The gradient at Pd2, Pd3 and Pd4 is what is left of large parts that cancel. In our repeats of gradients over 0.3 × 10²¹ V/m² that passed our other checks, our DFT code's and VASP's sizes differed by over a quarter at 3 of 36 sites of Pd and 12 of 55 of Pt.", "At Sc, Pd2, Pd3 and Pd4, a coarser mesh of k-points may change the gradient by up to a quarter, or by 0.04 × 10²¹ V/m² where it is small."]}, "run_times": {"this_property": ["Our DFT code, r²SCAN single point with electric field gradients (12 atoms, 1,014 k-points): 17 s on 16 vCPUs (AMD EPYC).", "Our DFT code, r²SCAN single point with electric field gradients (12 atoms, 486 k-points): 36 s on 4 vCPUs (Intel Xeon).", "Our DFT code, r²SCAN single point (12 atoms, 486 k-points): 47 s on 4 vCPUs (Intel Xeon).", "Together these used 10 vCPU-minutes."]}}